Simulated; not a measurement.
{"formula": "Ca2AgGa7", "space_group": "P-4m2", "property": "optical response and colour of a metal", "method": {"name": "r²SCAN", "program": "dft", "known_error": "In our tests on 21 metals, its reflectance near 633 nm missed the measured one by 4 percentage points in the median, but by 19 to 28 in copper, TiN and AuAl₂, and in an earlier test by 38 in VN."}, "notes": ["The spectrum is that of independent particles, without local fields or spin–orbit coupling. The free electrons' damping isn't calculated, but taken as 0.1 eV. The transitions between bands are smeared by 0.1 eV, and their lifetimes, which would smooth peaks and dips, are left out.", "A reflectance is a flat surface's at normal incidence, and the colour is that of its mirror reflection in daylight. They and ε are means over polarisations. The film is free-standing and has that mean ε, and the sunlight is AM1.5G. The sphere is far smaller than the wavelength, and a value for a range is a mean over photon energy.", "The lowest plasmon is taken as the first energy at which ε₁ rises through zero with an ε₂ under 2, or under 5 if that zero is sharp. The strongest peak of energy loss can lie far higher. Over 8 eV ε₁ often grazes zero, so the plasmon can be many eV wide, and another zero could have counted. Its energy hasn't been tested against measurement."], "values": {"unscreened_plasma_energy_of_free_electrons_eV": 4.89, "least_unscreened_plasma_energy_over_polarisations_eV": 2.38, "polarisation_of_plasmon_and_onset": "across c", "lowest_plasmon_eV": 13.19, "interband_onset_eV": null, "reflectance_percent": {"450 nm": 62, "550 nm": 57, "633 nm": 59, "650 nm": 59}, "permittivity_at_633_nm": {"ε1": -0.29, "ε2": 28}, "interband_ε2": {"0.5 eV": 19, "0.75 eV": 38, "1 eV": 23, "1.25 eV": 29, "1.5 eV": 25, "2 eV": 26, "3 eV": 19, "5 eV": 6.0}, "plasmonic_quality_−ε1/ε2_at_633_nm": 0.01, "colour_CIELAB": {"L*": 81, "a*": 0, "b*": -3, "C*": 3}, "sunlight_absorbed_by_an_opaque_piece_percent": 38, "daylight_through_a_10_nm_film_percent": 16, "width_of_hyperbolic_range_eV": 0.19, "absorption_of_a_small_sphere_in_water_um2_per_um3": {"400 to 700 nm": 11, "700 to 1350 nm": 5.2}, "mean_interband_ε2_from_800_to_2500_nm": 28}, "structure": {"cell": {"a": 4.254, "c": 10.939}, "sites": [["Ca", "2g", 0, 0.5, 0.2491], ["Ag", "1a", 0, 0, 0], ["Ga", "1b", 0.5, 0.5, 0], ["Ga", "1c", 0.5, 0.5, 0.5], ["Ga", "1d", 0, 0, 0.5], ["Ga", "2g", 0, 0.5, 0.6368], ["Ga", "2g", 0, 0.5, 0.8619]], "relaxed_in": "r²SCAN", "starting_structure": "a calculated one from the Materials Project"}, "ground_state": {"method": "r²SCAN", "program": "dft", "energy_above_hull_meV_per_atom": 0, "magnetic_order": "none"}, "notes_on_the_results": {"notes": ["The free electrons' plasma energy is 4.89 eV (5.7 across c and 2.4 along c). The plasmon is given for light polarised across c, where the crystal conducts best. That polarisation's ε₁ first rises through zero at 1.41 eV, but with an ε₂ of 17 that is too damped to count as a plasmon. The lowest zero that is sharp, or has little loss, is the plasmon at 13.19 eV.", "Up to 8 eV, the mean ε₂ of the transitions between bands has local peaks of 38 at 0.8 eV and 30 at 1.8 eV. For light polarised across c, the ε₂ of the transitions between bands is already over 1 at 0.3 eV, the lowest energy that is looked at, so no onset is given. A clear window, in which it stays under 1 just above the plasmon, is looked for only where the plasmon lies under 5 eV.", "At 633 nm, by axis, ε is 1.4 + 27i across c and −3.6 + 29i along c. Depending on the polarisation, it reflects 57% across c and 62% along c, a contrast of 4 points by the unrounded values.", "Between 0.5 and 5 eV, a small sphere of it in water absorbs with its most prominent peak at 1.44 eV, where its cross-section for each volume is 6.7 μm² per μm³ and ε is 1.1 + 17i for the polarisation that absorbs most. By 5 eV that cross-section has risen further, to 80. The sphere's plasmon needs ε₁ near −3.5 and a small ε₂.", "From 0.49 eV to 0.68 eV the crystal is hyperbolic: ε₁ is negative for one polarisation and positive for another, and in both larger in size than ε₂. The loss matters least at 0.60 eV, where ε is −63 + 38i across c and 43 + 31i along c. Its lower end is set by the positive ε₁, and just beyond it ε is 25 + 26i along c. Its upper end is set by the positive ε₁, and just beyond it ε is 45 + 45i along c."]}, "run_times": {"this_property": ["r²SCAN single point with independent-particle optics (10 atoms, 294 k-points, 147-point k-mesh for the optics, 134 bands, k·p interpolation between the k-points): 89 s on 4 vCPUs (AMD EPYC)."]}}